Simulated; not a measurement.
{"formula": "Mg3Pd2PtZn3", "space_group": "P-62m", "property": "plasma frequency and Fermi velocity", "method": {"name": "r²SCAN", "program": "The DFT code and BoltzTraP2 26.3.1", "known_error": "In our tests on 28 metals, its plasma frequencies missed the measured ones by 13% in the median and were mostly too high, most of all in the magnets Fe and FeSn, at 1.7 and 2.6 times the measured."}, "notes": ["BoltzTraP2 interpolated the bands from 323 irreducible k-points. The sums over the Fermi surface are at 300 K, without spin–orbit coupling. The plasma frequency is Drude's, unscreened. All electrons are taken to have one mean free path λ, which isn't calculated. Correlations that make electrons heavier are left out."], "structure": {"cell": {"a": 7.511, "c": 2.863}, "sites": [["Mg", "3f", 0.2963, 0, 0], ["Pd", "2c", "1/3", "2/3", 0], ["Pt", "1b", 0, 0, 0.5], ["Zn", "3g", 0.628, 0, 0.5]], "relaxed_in": "r²SCAN", "starting_structure": "a calculated one from the Alexandria database"}, "values": {"plasma_frequency_eV": 5.87, "rms_fermi_velocity_1e5_m_per_s": 7.79, "resistivity_times_mean_free_path_1e-16_ohm_m2": 12.0, "lowest_plasma_frequency_eV": 5.48, "highest_plasma_frequency_eV": 6.06, "resistivity_times_mean_free_path_along_best_axis_1e-16_ohm_m2": 11.8, "resistivity_times_mean_free_path_along_worst_axis_1e-16_ohm_m2": 12.3}, "ground_state": {"method": "r²SCAN", "program": "dft", "energy_above_hull_meV_per_atom": 101, "magnetic_order": "none"}, "notes_on_the_results": {"notes": ["The plasma frequency is 6.06 eV in the ab plane and 5.48 along c, with a root mean square of 5.87. On their own k-mesh, these sums have 0.34 states per eV and atom at the Fermi level.", "The resistivity times λ is 11.8 × 10⁻¹⁶ Ω m² in the ab plane and 12.3 along c, with a harmonic mean of 12.0."]}, "run_times": {"this_property": ["r²SCAN single point with band energies, 2 runs (9 atoms, 378 k-points): 14 s (bands at 63 k-points) and 35 s (bands at 144 k-points) on 4 vCPUs.", "r²SCAN single point with band energies, 3 runs (9 atoms, 378 k-points): from 26 s (bands at 320 k-points) to 37 s (bands at 323 k-points) on 16 vCPUs (Intel Xeon), summing to 90 s.", "BoltzTraP2, band interpolation and Boltzmann transport, 3 runs (9 atoms): from 13 s (7 bands, 63 irreducible k-points) to 17 s (7 bands, 323 irreducible k-points) on 4 vCPUs (AMD EPYC), summing to 46 s.", "Together these used 30 vCPU-minutes."]}}